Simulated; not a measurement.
{"formula": "TlAmBr3", "space_group": "Cmcm", "property": "band gap", "method": {"name": "HSE06, without phonons or spin–orbit coupling", "program": "our DFT code", "known_error": "We have no test on such magnets, and in our tests on four magnetic dioxides of actinides HSE06 missed the measured gap by 0.3 eV on average."}, "notes": ["The least direct gap is taken within one spin.", "With americium this gap may depend on the code: in our one test, of its diiodide, VASP's was 0.4 eV narrower than our DFT code's.", "Spin–orbit coupling, which is left out, may narrow this gap.", "In our tests on 202 insulators with thallium, it took 0.15 eV off the gap in the median, and up to 1.0.", "HSE06 with spin–orbit coupling isn't set up here for magnets.", "Coordinates of k are in the reciprocal axes of the conventional cell.", "The remaining notes are on the crystal's structure and ground state.", "Nearly all the compounds of Am from which the hull is built are copies of like elements' compounds, so a missing competing phase is likelier than usual.", "A partly filled 5f shell has several states in r²SCAN, and a calculation can end in one that is up to 0.1 eV per atom above the lowest, with another gap and another ranking of the magnetic orders. In our tests against measurement, r²SCAN bound trivalent americium too weakly, by about 0.8 eV for each Am atom, and tetravalent by 0.4. So it can make americium divalent where it really isn't.", "The ground state's moments on americium are the spins alone, without the orbital moments that spin–orbit coupling brings. In trivalent americium, the usual kind, the orbital moment cancels the spin, so americium may really have no moment.", "r²SCAN puts the filled 5f levels of americium too high and the empty ones too low, so the real gap may be much wider than r²SCAN's, as it was by 1.5 to 2 eV in our tests of three dioxides.", "r²SCAN+rVV10 can choose the wrong magnetic order, or give one to a crystal that really has none."], "caution": "The crystal's structure or ground state is in some doubt; see the notes after the results.", "structure": {"cell": {"a": 4.37, "b": 13.938, "c": 11.09}, "sites": [["Tl", "4c", 0, 0.2496, 0.25], ["Am", "4a", 0, 0, 0], ["Br", "4c", 0, 0.9237, 0.25], ["Br", "8f", 0, 0.3584, 0.5551]], "relaxed_in": "r²SCAN+rVV10", "starting_structure": "a guess, made by putting other elements into another crystal's structure, with its cell estimated from like compounds, by learned potentials and a fit to DFT's volumes"}, "values": {"band_gap_eV": 1.64, "gap_type": "indirect, but nearly direct", "valence_top_at": "Γ", "conduction_bottom_at": "zone-boundary point k = (0, 1, 0)", "least_direct_gap_eV": 1.66, "least_direct_gap_at": "zone-boundary point k = (0, 1, 0)", "band_gap_with_spin_orbit_eV": null}, "ground_state": {"method": "r²SCAN+rVV10", "program": "our DFT code", "energy_above_hull_meV_per_atom": 40, "band_gap_eV": 0.47, "band_gap_with_spin_orbit_eV": 0.0, "magnetic_order": "ferromagnetic", "kind_of_order_is_decided_in_this_method": false}, "notes_on_the_results": {"notes": ["Both edges belong to the majority spin.", "The remaining notes are on the crystal's structure and ground state.", "The magnetic order is undecided, since the lowest states are too close to rank with confidence.", "The gap depends on the order: in r²SCAN+rVV10 and on the same k-points, another state, with opposed spins and no net moment, has a gap that is 0.14 eV wider."]}, "run_times": {"this_property": ["Our DFT code, HSE06 single point with band energies (10 atoms, 24 k-points, bands at 3 k-points, spin-polarised): 3.5 min on 16 vCPUs (Intel Xeon).", "Our DFT code, PBEsol+U single point (10 atoms, 12 k-points, spin-polarised): 13 s on 4 vCPUs (Intel Xeon).", "Our DFT code, HSE06 single point (10 atoms, 24 k-points, spin-polarised): 1.8 min on 16 vCPUs (Intel Xeon).", "Together these used 85 vCPU-minutes."]}}